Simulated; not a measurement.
{"formula": "NiRh5Se8", "space_group": "F-43m", "property": "plasma frequency and Fermi velocity", "method": {"name": "r²SCAN", "program": "The DFT code and BoltzTraP2 26.3.1", "known_error": "In our tests on 28 metals, its plasma frequencies missed the measured ones by 13% in the median and were mostly too high, most of all in the magnets Fe and FeSn, at 1.7 and 2.6 times the measured."}, "notes": ["BoltzTraP2 interpolated the bands from 455 irreducible k-points. The sums over the Fermi surface are at 300 K, without spin–orbit coupling. The plasma frequency is Drude's, unscreened. All electrons are taken to have one mean free path λ, which isn't calculated. Correlations that make electrons heavier are left out."], "values": {"plasma_frequency_eV": 2.3, "rms_fermi_velocity_1e5_m_per_s": 2.47, "resistivity_times_mean_free_path_1e-16_ohm_m2": 26.6}, "structure": {"cell": {"a": 10.239}, "sites": [["Ni", "4a", 0, 0, 0], ["Rh", "4c", 0.25, 0.25, 0.25], ["Rh", "16e", 0.6269, 0.6269, 0.6269], ["Se", "16e", 0.3838, 0.3838, 0.3838], ["Se", "16e", 0.8698, 0.8698, 0.8698]], "relaxed_in": "r²SCAN", "starting_structure": "a calculated one from the Alexandria database"}, "ground_state": {"method": "r²SCAN", "program": "dft", "energy_above_hull_meV_per_atom": 28, "magnetic_order": "none"}, "notes_on_the_results": {"notes": ["On their own k-mesh, these sums have 0.63 states per eV and atom at the Fermi level."]}, "run_times": {"this_property": ["r²SCAN single point with band energies, 2 runs (14 atoms, 6×6×6 k-mesh): 32 s (bands at 20 k-points) and 42 s (bands at 35 k-points) on 4 vCPUs (Intel Xeon).", "r²SCAN single point with band energies, 7 runs (14 atoms, 6×6×6 k-mesh): from 11 s (bands at 84 k-points) to 1.7 min (bands at 320 k-points) on 16 vCPUs, summing to 8.6 min.", "BoltzTraP2, band interpolation and Boltzmann transport, 5 runs (14 atoms, 6 bands): from 4 s (20 irreducible k-points) to 6 s (455 irreducible k-points) on 4 vCPUs (AMD EPYC), summing to 22 s.", "Together these used 2.4 vCPU-hours."]}}